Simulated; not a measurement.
{"formula": "TlAs4O6Br", "space_group": "P6/mmm", "property": "electric field gradients and quadrupole couplings", "method": {"name": "r²SCAN+rVV10", "program": "dft", "known_error": "In our tests on 74 crystals, 83 quadrupole couplings of various elements lay typically 10% from the measured ones, and within 25% four times in five, though small ones can be far off."}, "notes": ["The gradients are for atoms at rest. Vzz is the tensor's principal value of largest size. A coupling is the size of eQVzz/h, for the isotope's tabulated quadrupole moment Q (Stone, IAEA, INDC(NDS)-0833, 2021).", "Spin–orbit coupling is left out, which can move the gradients at and beside Tl. In our tests it moved some heavy elements' by next to nothing, and Bi's in Bi₂Se₃ by over half.", "We haven't compared a gradient at Tl with measurement, so the known error doesn't cover it.", "The remaining notes are on the crystal's structure and ground state.", "The gap in r²SCAN+rVV10 is typically 20 to 30% too narrow, by our tests."], "caution": "Some of these results are doubtful; see the notes after them.", "values": {"sites": {"Tl": {"Vzz_1e21_V_per_m2": 3.85, "asymmetry": 0.0}, "As": {"Vzz_1e21_V_per_m2": -24.9, "asymmetry": 0.0, "isotope": "75As", "quadrupole_coupling_size_MHz": 187, "highest_NQR_line_MHz": 93.6}, "O": {"Vzz_1e21_V_per_m2": 9.99, "asymmetry": 0.87, "isotope": "17O", "quadrupole_coupling_size_MHz": 6.19, "highest_NQR_line_MHz": 1.67}, "Br": {"Vzz_1e21_V_per_m2": 1.07, "asymmetry": 0.0, "Vzz_axis": "along c", "isotope": "79Br", "quadrupole_coupling_size_MHz": 8.0, "highest_NQR_line_MHz": 4.0}}}, "structure": {"cell": {"a": 5.266, "c": 8.946}, "sites": [["Tl", "1a", 0, 0, 0], ["As", "4h", "1/3", "2/3", 0.2944], ["O", "6i", 0.5, 0, 0.1857], ["Br", "1b", 0, 0, 0.5]], "relaxed_in": "r²SCAN+rVV10", "starting_structure": "a calculated one, made by putting other elements into a structure from the Materials Project or the Crystallography Open Database and relaxing it with the learned potential PET-OMat"}, "ground_state": {"method": "r²SCAN+rVV10", "program": "dft", "energy_above_hull_meV_per_atom": 0, "magnetic_order": "none"}, "notes_on_the_results": {"notes": ["By Löwdin's projections, Br's p orbital along the axis of Vzz holds 1.87 electrons, and the two across it 1.86 each on average. These counts move charge from anions to cations, so they compare only between sites with like neighbours, and to about 0.03 electron. In our tests an imbalance of under 0.2 electron followed the gradient poorly.", "Where the asymmetry is near 1, Vzz's sign and axis say little."]}, "run_times": {"this_property": ["r²SCAN+rVV10 single point with electric field gradients (12 atoms, 245 k-points): 17 s on 4 vCPUs (Intel Xeon).", "r²SCAN+rVV10 single point (12 atoms, 245 k-points): 16 s on 4 vCPUs (Intel Xeon).", "Together these used 2.2 vCPU-minutes."]}}